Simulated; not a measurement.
{"title": "Selective deposition: Hf(OiPr)₄ [tetraisopropoxohafnium] on a layer of the inhibitor SiMe₃(NMe₂) [(dimethylamino)trimethylsilane] on bare Ru(0001)", "layer": {"each_molecule_binds_by": "SiMe₃(NMe₂) → SiC₅H₁₄N* + ½ H₂", "molecules_in_the_full_cell": 3, "molecules_per_nm2": 1.9, "note": "The layer is taken as given here, whether or not it would form and last at a process's temperature."}, "notation": "A star marks what is bound to the surface, and an inhibitor's group is written as its formula in square brackets.", "series": [{"series": "Selective deposition: Hf(OiPr)₄ [tetraisopropoxohafnium] on a layer of SiMe₃(NMe₂) [(dimethylamino)trimethylsilane] on each surface", "what_changes": "the surface"}, {"series": "Selective deposition: each precursor on a layer of SiMe₃(NMe₂) [(dimethylamino)trimethylsilane] on bare Ru(0001)", "what_changes": "the precursor"}, {"series": "Selective deposition: Hf(OiPr)₄ [tetraisopropoxohafnium] on a layer of each inhibitor on bare Ru(0001)", "what_changes": "the inhibitor"}], "method": {"slab": "The slab was cut from the bulk crystal, with 4 atomic layers. The lowest 2 are held at the bulk's places. Its pattern was then repeated in a wider cell. Learned potentials proposed the layer's packing. For this record DFT relaxed all but the 50 held atoms of the slab's 163 (Ru₁₀₀Si₃C₁₅H₄₂N₃), in a periodic cell of 13.49 by 13.49 Å at 120° (1.57 nm²) that is 32.5 Å high. Those atoms and that height are the full layer's.", "dft": "Plane-wave PAW DFT, with a cutoff of 540 eV (around which the plane waves fade out), a 2×2 mesh of k-points shifted from Γ by 0.5 and 0.5 of a step, Gaussian smearing of 0.2 eV and a dipole correction. Each gas is one molecule in a box, at the same cutoff. Structures were converged on r²SCAN+rVV10's own forces, to 0.05 eV/Å, or at worst 0.1, unless a doubt says otherwise, by our optimiser, in which a learned potential only chooses the next point. Each energy is then a single point with a search for lower electronic states, magnetic ones included. The values in optB88-vdW and rev-vdW-DF2 are such single points on r²SCAN+rVV10's structures, and not those methods' own minima or saddles.", "search": "The structures were proposed by the potential PET-MAD (PET-MAD-S 1.6, learned from r²SCAN without spin), with D3(BJ) added. For binding, the whole precursor was dropped on the layer from up to 28 starts, and the lowest were briefly annealed with the layer. A reaction's own start counts as bound too, unless the potential's way in to it has a hump that would hinder it. A lower start behind such a hump is noted, or listed as a reaction if it binds by over 1.8 eV. Each search's energies count from the lowest, in DFT, of a few forms of the layer alone, among them any lower one that it had itself made. These reactions were searched, unless a note says otherwise: the sort that is fastest on the clean face and up to two others, at the roomiest places that the layer leaves, and the likeliest of a few sorts of attack on the inhibitor. For each, the precursor was lowered into the layer from up to 28 starts, held with its bonds half made, and annealed. The lowest structures were climbed to saddles, or scanned along those bonds. Where the top was low, the precursor was also drawn back out by stages, to look for a higher point on its way in. DFT then converged the best path's top and its products, but didn't follow the path between them. A saddle has a negative curvature in DFT along the reacting bonds, and may have soft unstable motions besides. Where none was reached, the top is a structure that springs held, without the springs' energy, which can lie above or below the true saddle. Where the way in has a top too, the values are for the one whose free energy at 500 K is estimated to be higher, and each rate takes whichever is higher by its own method and temperature. Where the best pose bound unusually weakly in DFT, and had disturbed the layer or bonded to it, the precursor was also dropped on the undisturbed layer, and that pose is given if it's clearly lower. A second learned potential also annealed some of the best structures, and its structure is used where DFT found that clearly lower. A lower pose or path, or another reaction altogether, may exist.", "states": "All of these are r²SCAN+rVV10's, unless a key names another method. An atom's number is its place in the cell, and a bonded neighbour is any atom within about 1.3 times the sum of the covalent radii, which at a saddle can be a mere contact. Energies count from the surface before the step, with any arriving gas far away. The dipole is the whole cell's, and is positive where its positive end is on top. The room above a site is the mean distance to the inhibitors' nearest heavy atom from points 1.5, 3 and 4.5 Å above it, each counted up to 6 Å. Positions are those of the precursor and the atoms that hold it, with the vacuum along +z.", "rates": "Rates are by transition-state theory, from each named method's energies on r²SCAN+rVV10's structures, with a value for each temperature. The spread is the range of the methods' logarithms. rev-vdW-DF2 and optB88-vdW are close kin, so their agreement shows little. Gases are ideal, with their translation, rigid rotation, symmetry number and spin. Estimated vibrations come from a rule of ours, which turns a gas's rigid motions into soft vibrations and is fitted to calculated ones, so their prefactors are only typical ones. On 919 calculated states, most of them outside that fit, it misses the free energy's thermal part by 12% on average (about 13-fold in a rate at 280 °C), and by far more with bulky ligands, so it's shifted to match a like calculated state where there is one. For a bulky precursor that is bonded or reacting on an insulator's layer, that shift instead comes from fits of ours to how tightly its structure is held, made on about 4,000 calculated states. With each face left out in turn, they miss those states' thermal part by 5% on average (about threefold in a rate at 250 °C). They're less sure in the most crowded states, and at a top that is no saddle. On a conductor's layer the same fits are used, and are less sure, since they were made on insulators. They're corrected there by half of their mean miss on the clean face, for that precursor or else for others. Every site is taken to cover 0.2 nm², to match the calculated one, to ignore its neighbours and to trap each molecule that strikes it while it's empty. Desorption follows from that by detailed balance. “At once” marks a constant over kT/h, about 10¹³ s⁻¹, where this theory fails and no spread is given. A reaction's rate is how fast an unreacted site is converted for good, if that were its only reaction. A product can fall back until its by-product leaves, or until a further step uses it up, which is assumed to take a second. Only the time that a site spends unreacted is counted, so a rate can exceed that step's. An H atom that splits off an arriving molecule on a metal is assumed not to return. The rate includes the wait for a molecule, so it can't exceed the collisions, and methods that all reach that limit may still differ on the barrier. Tunnelling, other conformers and a weakly bound molecule's free gliding are left out, so the spread isn't the whole error. These are single steps on an ideal face, and not rates of growth."}, "known_errors": ["This method's transition states missed our check against measurements: r²SCAN+rVV10 put 18 of 19, mostly of small molecules on silicon and metals, lower against the gas than experiments do, and was off by 0.38 eV on average (76% of their mean size, or 3.7 decades in a rate at 250 °C), and rev-vdW-DF2 by 0.30 eV (59%). A second check judged r²SCAN+rVV10's mean errors by pass marks that we fixed beforehand. Its measurements are mostly of small molecules, and its desorptions mostly of weakly bound ones, near 200 K. The 55 free-energy barriers to desorption from metals were 22% off, mostly too high, which passes, but is no better than guessing one value for all (rev-vdW-DF2 was 30% off, mostly too low, and misses). Without Au and Ag r²SCAN+rVV10's error is 32%, which would miss. The 31 on bare oxides and graphite were 18% off, which passes (rev-vdW-DF2 was 29% off, and misses). The 20 prefactors of desorption were 1.5 decades off, mostly too high, which only just passes, but is no better than guessing one value for all. The 16 free-energy barriers to a first reaction on metals were 26% off, mostly too low, which misses (rev-vdW-DF2 was 26% off, mostly too low, and misses). The 14 free-energy barriers to a layer's decomposition on metals were 51% off, mostly too high, which misses, and is no better than guessing one value for all (rev-vdW-DF2 was 50% off, and misses). The worst was four times too high, in a perfect layer that left its fragments no free site, and 3 more layers gave no value. The 10 chances that a precursor reacts at a collision were 4.2 decades off, too high in 8, which misses, and is no better than guessing one value for all (rev-vdW-DF2 was 4.0 decades off, too high in 8, and misses). About half of those references are our estimates from the dose that saturates a face, whereas the calculation is for its best site. The 12 chances that H₂ or CH₄ reacts at a collision with a metal were 1.6 decades off, too high in 12, which passes (rev-vdW-DF2 was 1.0 decades off, too high in 10, and passes). The 43 full layers' densities were 27% off, which misses. On metals the outcome was right for 42 of 43 molecules that react on heating, and 18 of 27 that leave whole, which misses. Another 5 of its slowest cases hadn't ended. No rate was checked for a precursor of Mo, Ru or Hf, on a native oxide, or for any precursor on a layer.", "The layer is one packing in a small periodic cell, on an ideal slab, and a missing molecule repeats in every cell. A real layer has a range of gaps, and boundaries and dirt, and can spread aside to make room. A co-reactant can also change it, as by hydrolysing a silane's remaining ligands. So these numbers don't say whether a real film grows. No barrier in a layer has been checked against a measurement.", "Forty cases on layers were searched again, from another seed and with twice the effort. In r²SCAN+rVV10, 76 bound states moved by 0.06 eV on average (5% of the binding), and three were lower by 0.2 to 0.9 eV. 126 reactions' tops moved by 0.15 eV (13% of their mean distance from the gas's level): 12 were lower by 0.2 to 1.3 eV, and 14 higher by 0.2 to 1.0. So the fastest rate at 250 °C moved over a hundredfold on 17 of 75 faces. Both searches share their potentials and their rules for sites, and can miss the same path.", "Outside the rates, energies are electronic ones, extrapolated to no smearing, with no zero-point, thermal or entropy terms and no spin–orbit coupling. They hold for this slab and coverage, and the slab's size wasn't varied for this case.", "These are calculated steps on ideal slabs, and no forecast of whether or where a film grows, even where the methods agree. A rule that we built on such steps called 22 of 50 published cases of selective deposition rightly (44%), where always saying “no selectivity” gets 25."], "on_the_full_layer": {"the_layer_alone": {"room_above_the_roomiest_site_Å": 3.2, "work_function_eV": 3.06, "dipole_e_Å": 1.83}, "binding": {"value": {"quantity": "adsorption energy of the whole precursor, which is negative where it binds", "eV": {"r²SCAN+rVV10": -0.86, "optB88-vdW": -1.11, "rev-vdW-DF2": -0.75}, "agreement": "The slab's 3 methods with dispersion agree on the sign, and span 0.36 eV, or 42% of r²SCAN+rVV10's value."}, "held_by": "no bond or hydrogen bond, going by distances", "shortest_distances_Å": {"its O to an inhibitor's H": 2.47}, "height_of_its_Hf_above_the_undisturbed_layer's_highest_heavy_atom_Å": 2.5, "bader_charge_of_the_bound_molecule_e": -0.02}, "reactions": [{"sort": "scission of one of its C–H bonds", "equation": "Hf(OiPr)₄ → C₁₂H₂₇HfO₄* + H*, by C–H scission", "outcome": "DFT converged a saddle.", "doubts": ["Some of these results are doubtful; see the notes after them."], "values": [{"quantity": "energy of the saddle, from the layer and the gas apart", "eV": {"r²SCAN+rVV10": -0.02, "optB88-vdW": -0.19, "rev-vdW-DF2": 0.22}, "agreement": "The slab's 3 methods with dispersion disagree on the sign, and span 0.41 eV."}, {"quantity": "barrier, from the bound precursor to the saddle", "eV": {"r²SCAN+rVV10": 0.84, "optB88-vdW": 0.92, "rev-vdW-DF2": 0.96}, "agreement": "The slab's 3 methods with dispersion span 0.12 eV, or 14% of r²SCAN+rVV10's value."}, {"quantity": "that top less the same reaction's on the clean face, each from its own reactants apart, in its own cell and at its own best site, which needn't be the same one", "eV": {"r²SCAN+rVV10": 2.78, "optB88-vdW": 1.94, "rev-vdW-DF2": 2.27}, "agreement": "The slab's 3 methods with dispersion agree on the sign, and span 0.84 eV, or 30% of r²SCAN+rVV10's value."}, {"quantity": "reaction energy with all the products on the surface, from the layer and the gas apart", "eV": {"r²SCAN+rVV10": -0.58, "optB88-vdW": -0.72, "rev-vdW-DF2": -0.31}, "agreement": "The slab's 3 methods with dispersion agree on the sign, and span 0.41 eV, or 71% of r²SCAN+rVV10's value."}], "states": [{"state": "the reaction's top", "energy_eV": -0.02, "lengths_Å": {"C165–H169": 1.53, "H169–Ru100": 2.71, "C165–Ru96": 2.29}, "height_of_its_Hf_above_the_undisturbed_layer's_highest_heavy_atom_Å": 1.4, "bonded_neighbours_Å": {"Ru96": "H169 1.68, C165 2.29, 9 Ru at 2.63 to 2.75", "Ru100": "9 Ru at 2.55 to 2.73", "C165": "H170 1.09, H171 1.09, C166 1.52, Ru96 2.29", "H169": "Ru96 1.68"}, "bader_charges_e": {"Ru96": 0.08, "Ru100": -0.02, "C165": -0.17, "H169": -0.04}, "work_function_eV": 3.17, "dipole_e_Å": 1.74}, {"state": "the products on the surface", "energy_eV": -0.58, "lengths_Å": {"C165–H169": 2.7, "H169–Ru100": 4.29, "C165–Ru96": 2.14}, "height_of_its_Hf_above_the_undisturbed_layer's_highest_heavy_atom_Å": 1.1, "bonded_neighbours_Å": {"Ru96": "H169 1.92, C165 2.14, 9 Ru at 2.60 to 2.78", "Ru100": "9 Ru at 2.54 to 2.71", "C165": "H171 1.11, H170 1.14, C166 1.54, Ru96 2.14, Ru80 2.43", "H169": "Ru92 1.86, Ru97 1.88, Ru96 1.92"}, "bader_charges_e": {"Ru96": 0.18, "Ru100": -0.02, "C165": -0.27, "H169": -0.3}, "work_function_eV": 3.14, "dipole_e_Å": 1.76}], "positions_Å": {"the reaction's top": "Ru96 6.75 10.14 12.39; Ru100 9.46 10.10 12.29; Hf164 5.64 10.26 18.34; C165 6.66 10.16 14.67; C166 7.59 9.64 15.77; C167 8.98 10.26 15.75; O168 6.98 9.89 17.01; H169 7.31 9.20 13.67; H170 6.65 11.24 14.74; H171 5.66 9.78 14.87; H172 7.70 8.55 15.66; H173 8.91 11.34 15.89; H174 9.49 10.06 14.80; H175 9.58 9.84 16.56; C176 8.97 10.54 19.88; C177 7.72 10.84 20.71; C178 7.59 12.32 21.03; O179 6.57 10.41 20.02; H180 9.02 9.48 19.64; H181 9.87 10.82 20.43; H182 8.94 11.11 18.95; H183 7.77 10.28 21.65; H184 6.69 12.51 21.61; H185 7.53 12.89 20.09; H186 8.45 12.68 21.60; C187 4.34 6.80 19.67; C188 3.54 7.74 18.77; C189 2.24 8.17 19.42; O190 4.31 8.87 18.45; H191 4.59 7.31 20.60; H192 5.28 6.51 19.18; H193 3.78 5.90 19.90; H194 3.31 7.22 17.83; H195 1.61 7.31 19.64; H196 2.45 8.70 20.36; H197 1.69 8.85 18.76; C198 4.31 14.11 18.91; C199 3.74 12.88 18.23; C200 2.65 12.23 19.07; O201 4.77 11.95 17.97; H202 5.09 14.56 18.31; H203 4.74 13.83 19.88; H204 3.53 14.85 19.08; H205 3.31 13.17 17.26; H206 2.28 11.32 18.59; H207 1.81 12.91 19.21; H208 3.05 11.96 20.05"}, "notes_on_the_results": {"doubts": ["Its saddle wasn't followed down to the reactants and the products.", "The search moved inhibitors by up to 3.6 Å across the face, and the energies include that. No barrier to those moves was calculated, so the layer may block more than this shows."]}}, {"sort": "scission of its Hf–OiPr bond", "equation": "Hf(OiPr)₄ → Hf(OiPr)₃* + OiPr*", "outcome": "Its products didn't keep their bonds as DFT relaxed them."}, {"sort": "an attack at the N that anchors the inhibitor, with a ligand going to the face's Ru", "equation": "[C₅H₁₄NSi]* + Hf(OiPr)₄ → OiPr* + [C₅H₁₄NSi]Hf(OiPr)₃*", "outcome": "DFT converged a saddle. On the way in between the inhibitors, the potential found no hump that lay above both its own top of the reaction and a level 1.1 eV under the gas.", "doubts": ["Some of these results are doubtful; see the notes after them."], "values": [{"quantity": "energy of the saddle, from the layer and the gas apart", "eV": {"r²SCAN+rVV10": 1.28, "optB88-vdW": 1.14, "rev-vdW-DF2": 1.6}, "agreement": "The slab's 3 methods with dispersion agree on the sign, and span 0.46 eV, or 36% of r²SCAN+rVV10's value."}, {"quantity": "barrier, from the bound precursor to the saddle", "eV": {"r²SCAN+rVV10": 2.14, "optB88-vdW": 2.25, "rev-vdW-DF2": 2.35}, "agreement": "The slab's 3 methods with dispersion span 0.21 eV, or 10% of r²SCAN+rVV10's value."}, {"quantity": "reaction energy with all the products on the surface, from the layer and the gas apart", "eV": {"r²SCAN+rVV10": 0.25, "optB88-vdW": 0.09, "rev-vdW-DF2": 0.51}, "agreement": "The slab's 3 methods with dispersion agree on the sign, and span 0.42 eV, or 168% of r²SCAN+rVV10's value."}], "states": [{"state": "the reaction's top", "energy_eV": 1.28, "lengths_Å": {"Hf164–N156": 2.34, "Hf164–O168": 3.15, "O168–Ru90": 2.22}, "height_of_its_Hf_above_the_undisturbed_layer's_highest_heavy_atom_Å": 0.2, "bonded_neighbours_Å": {"Ru90": "O168 2.22, 9 Ru at 2.65 to 2.73", "N156": "C157 1.47, C155 1.47, Si143 1.82, Hf164 2.34", "Hf164": "O190 1.90, O179 1.92, O201 1.92, N156 2.34, C155 2.53", "O168": "C166 1.38, Ru90 2.22"}, "bader_charges_e": {"Ru90": 0.16, "N156": -1.48, "Hf164": 2.59, "O168": -1.18}, "work_function_eV": 2.46, "dipole_e_Å": 2.34}, {"state": "the products on the surface", "energy_eV": 0.25, "lengths_Å": {"Hf164–N156": 2.19, "Hf164–O168": 5.57, "O168–Ru90": 2.17}, "height_of_its_Hf_above_the_undisturbed_layer's_highest_heavy_atom_Å": 1.4, "bonded_neighbours_Å": {"Ru90": "O168 2.17, 9 Ru at 2.57 to 2.76", "N156": "C155 1.49, C157 1.49, Si143 1.85, Hf164 2.19", "Hf164": "O179 1.89, O190 1.90, O201 1.91, N156 2.19", "O168": "C166 1.42, Ru90 2.17, Ru89 2.18"}, "bader_charges_e": {"Ru90": 0.14, "N156": -1.5, "Hf164": 2.59, "O168": -1.1}, "work_function_eV": 2.0, "dipole_e_Å": 2.76}], "notes_on_the_results": {"doubts": ["Its saddle wasn't followed down to the reactants and the products."]}}], "rates": {"celsius": [150, 250, 350], "gas_pressure_Pa": 10, "log10_collisions_with_a_site_per_second": [4.1, 4.1, 4.0], "the_whole_molecule": {"vibrations": "estimated", "entropy_of_adsorption_J_per_mol_K_at_250_C_and_1_bar": -230, "desorption": {"log10_prefactor_per_second_at_250_C": 19.9, "arrhenius_activation_energy_eV_at_250_C": {"r²SCAN+rVV10": 0.74, "optB88-vdW": 0.99}, "log10_rate_constant_per_second": {"r²SCAN+rVV10": [11.0, 12.7, "at once"], "rev-vdW-DF2": [12.3, "at once", "at once"], "optB88-vdW": [8.0, 10.3, 11.8], "spread": [4.3, null, null]}}, "log10_share_of_sites_taken_if_it_did_not_react": {"r²SCAN+rVV10": [-6.9, -8.7, -9.8], "rev-vdW-DF2": [-8.2, -9.7, -10.7], "optB88-vdW": [-3.9, -6.2, -7.8], "spread": [4.3, 3.5, 2.9]}}, "reactions": [{"equation": "Hf(OiPr)₄ → C₁₂H₂₇HfO₄* + H*, by C–H scission", "note": "By r²SCAN+rVV10 at 150 °C its H could return within a second, so its rate holds only if that H is carried off.", "vibrations": "estimated", "over_its_transition_state_from_the_bound_molecule": {"log10_prefactor_per_second_at_250_C": 11.0, "arrhenius_activation_energy_eV_at_250_C": {"r²SCAN+rVV10": 0.64, "rev-vdW-DF2": 0.77, "optB88-vdW": 0.72}, "log10_rate_constant_per_second": {"r²SCAN+rVV10": [3.4, 4.9, 5.9], "rev-vdW-DF2": [1.9, 3.7, 4.8], "optB88-vdW": [2.4, 4.1, 5.2], "spread": [1.5, 1.2, 1.1]}}, "log10_reverse_rate_constant_per_second": {"r²SCAN+rVV10": [6.5, 7.7, 8.6], "rev-vdW-DF2": [6.9, 8.1, 8.9], "optB88-vdW": [6.9, 8.0, 8.8], "spread": [0.4, 0.4, 0.3]}, "log10_chance_that_a_colliding_molecule_reacts_before_it_leaves": {"r²SCAN+rVV10": [-7.6, -7.8, -8.0], "rev-vdW-DF2": [-10.4, -10.1, -9.9], "optB88-vdW": [-5.6, -6.2, -6.6], "spread": [4.8, 3.9, 3.3]}, "log10_rate_per_site_per_second_if_it_were_the_only_reaction": {"r²SCAN+rVV10": [-3.5, -3.8, -3.9], "rev-vdW-DF2": [-6.3, -6.0, -5.9], "optB88-vdW": [-1.5, -2.2, -2.6], "spread": [4.8, 3.8, 3.3]}}, {"equation": "[C₅H₁₄NSi]* + Hf(OiPr)₄ → OiPr* + [C₅H₁₄NSi]Hf(OiPr)₃*, where the inhibitor's group is in square brackets", "note": "By r²SCAN+rVV10 at 250 °C its product mostly falls back, so its rate rests on the assumed further step, and would be higher if that is quicker.", "vibrations": "estimated", "over_its_transition_state_from_the_bound_molecule": {"log10_prefactor_per_second_at_250_C": 10.3, "log10_rate_constant_per_second": {"r²SCAN+rVV10": [-14.1, -9.4, -6.2], "rev-vdW-DF2": [-16.6, -11.4, -7.9], "optB88-vdW": [-15.4, -10.5, -7.1], "spread": [2.5, 2.0, 1.7]}}, "log10_rate_per_site_per_second_if_it_were_the_only_reaction": {"r²SCAN+rVV10": [-21.1, -20.0, -19.5], "rev-vdW-DF2": [-24.8, -22.5, -21.6], "optB88-vdW": [-19.4, -18.4, -18.2], "spread": [5.4, 4.1, 3.4]}}]}}, "on_the_layer_with_one_molecule_missing": {"the_layer_alone": {"room_above_the_roomiest_site_Å": 5.8, "work_function_eV": 3.49, "dipole_e_Å": 1.47}, "binding": {"value": {"quantity": "adsorption energy of the whole precursor, which is negative where it binds", "eV": {"r²SCAN+rVV10": -2.28, "optB88-vdW": -1.96, "rev-vdW-DF2": -1.57}, "agreement": "The slab's 3 methods with dispersion agree on the sign, and span 0.71 eV, or 31% of r²SCAN+rVV10's value."}, "held_by": "bonding of its Hf to the face's Ru and bonding of its O to the face's Ru", "shortest_distances_Å": {"its O to the face's Ru": 2.12, "its Hf to the face's Ru": 2.81}, "height_of_its_Hf_above_the_undisturbed_layer's_highest_heavy_atom_Å": -2.0, "bader_charge_of_the_bound_molecule_e": -0.23}, "reactions": [{"sort": "scission of one of its C–H bonds", "equation": "Hf(OiPr)₄ → C₁₂H₂₇HfO₄* + H*, by C–H scission", "outcome": "DFT converged a saddle, which in the learned potential leads from the whole precursor to the products. On the way in between the inhibitors, the potential found no hump that lay above both its own top of the reaction and a level 1.1 eV under the gas.", "values": [{"quantity": "energy of the saddle, from the layer and the gas apart", "eV": {"r²SCAN+rVV10": -1.39, "optB88-vdW": -1.11, "rev-vdW-DF2": -0.74}, "agreement": "The slab's 3 methods with dispersion agree on the sign, and span 0.65 eV, or 47% of r²SCAN+rVV10's value."}, {"quantity": "barrier, from the bound precursor to the saddle", "eV": {"r²SCAN+rVV10": 0.89, "optB88-vdW": 0.85, "rev-vdW-DF2": 0.83}, "agreement": "The slab's 3 methods with dispersion span 0.06 eV, or 7% of r²SCAN+rVV10's value."}, {"quantity": "that top less the same reaction's on the clean face, each from its own reactants apart, in its own cell and at its own best site, which needn't be the same one", "eV": {"r²SCAN+rVV10": 1.41, "optB88-vdW": 1.02, "rev-vdW-DF2": 1.31}, "agreement": "The slab's 3 methods with dispersion agree on the sign, and span 0.39 eV, or 28% of r²SCAN+rVV10's value."}, {"quantity": "reaction energy with all the products on the surface, from the layer and the gas apart", "eV": {"r²SCAN+rVV10": -2.22, "optB88-vdW": -1.86, "rev-vdW-DF2": -1.51}, "agreement": "The slab's 3 methods with dispersion agree on the sign, and span 0.71 eV, or 32% of r²SCAN+rVV10's value."}], "states": [{"state": "the reaction's top", "energy_eV": -1.39, "lengths_Å": {"C167–H173": 1.56, "H173–Ru82": 1.69, "C167–Ru82": 2.43}, "height_of_its_Hf_above_the_undisturbed_layer's_highest_heavy_atom_Å": -1.9, "bonded_neighbours_Å": {"Ru82": "H173 1.69, C167 2.43, 9 Ru at 2.65 to 2.75", "C167": "O169 1.41, C166 1.51, C168 1.53, Ru82 2.43", "H173": "Ru82 1.69"}, "bader_charges_e": {"Ru82": 0.05, "C167": 0.42, "H173": -0.08}, "work_function_eV": 3.07, "dipole_e_Å": 1.81}, {"state": "the products on the surface", "energy_eV": -2.22, "lengths_Å": {"C167–H173": 2.6, "H173–Ru82": 1.83, "C167–Ru82": 2.17}, "height_of_its_Hf_above_the_undisturbed_layer's_highest_heavy_atom_Å": -1.8, "bonded_neighbours_Å": {"Ru82": "H173 1.83, C167 2.17, 9 Ru at 2.65 to 2.76", "C167": "O169 1.44, C166 1.52, C168 1.52, Ru82 2.17", "H173": "Ru82 1.83, Ru77 1.86, Ru81 1.87"}, "bader_charges_e": {"Ru82": 0.17, "C167": 0.33, "H173": -0.28}, "work_function_eV": 3.07, "dipole_e_Å": 1.81}], "positions_Å": {"the reaction's top": "Ru82 8.07 3.12 12.39; Ru87 6.73 5.42 12.36; Ru91 8.08 7.82 12.40; Ru92 5.36 7.78 12.32; Hf143 6.65 6.73 15.07; C144 8.21 9.56 16.56; C145 8.88 9.00 15.31; C146 10.12 8.20 15.62; O147 7.95 8.20 14.59; H148 8.87 10.28 17.05; H149 7.99 8.76 17.27; H150 7.28 10.05 16.30; H151 9.15 9.85 14.65; H152 9.85 7.24 16.06; H153 10.77 8.74 16.32; H154 10.70 8.01 14.70; C155 7.04 5.05 18.81; C156 7.61 6.32 18.20; C157 9.07 6.49 18.60; O158 7.48 6.32 16.79; H159 5.99 4.91 18.55; H160 7.12 5.09 19.90; H161 7.60 4.18 18.46; H162 7.03 7.18 18.59; H163 9.17 6.44 19.69; H164 9.48 7.44 18.26; H165 9.67 5.68 18.17; C166 8.83 3.72 15.36; C167 7.48 3.58 14.70; C168 6.52 2.83 15.62; O169 6.88 4.83 14.44; H170 8.70 4.08 16.39; H171 9.46 4.44 14.82; H172 9.34 2.76 15.37; H173 7.11 2.51 13.63; H174 6.42 3.41 16.54; H175 5.54 2.71 15.16; H176 6.91 1.85 15.88; C177 3.63 7.12 17.79; C178 3.81 6.59 16.38; C179 3.98 5.09 16.35; O180 4.91 7.23 15.77; H181 3.55 8.21 17.80; H182 4.48 6.84 18.41; H183 2.72 6.70 18.25; H184 2.91 6.83 15.78; H185 4.04 4.72 15.32; H186 3.14 4.59 16.84; H187 4.89 4.81 16.88"}}], "not_searched": ["No further reaction was searched, since in the learned potential the precursor reacts freely with the face itself."], "rates": {"celsius": [150, 250, 350], "gas_pressure_Pa": 10, "log10_collisions_with_a_site_per_second": [4.1, 4.1, 4.0], "the_whole_molecule": {"vibrations": "estimated", "entropy_of_adsorption_J_per_mol_K_at_250_C_and_1_bar": -312, "desorption": {"log10_prefactor_per_second_at_250_C": 24.1, "arrhenius_activation_energy_eV_at_250_C": {"r²SCAN+rVV10": 2.21, "rev-vdW-DF2": 1.5, "optB88-vdW": 1.89}, "log10_rate_constant_per_second": {"r²SCAN+rVV10": [-2.3, 2.8, 6.2], "rev-vdW-DF2": [6.3, 9.7, 12.0], "optB88-vdW": [1.6, 5.9, 8.8], "spread": [8.6, 6.9, 5.8]}}, "log10_share_of_sites_taken_if_it_did_not_react": {"r²SCAN+rVV10": [0.0, 0.0, -2.2], "rev-vdW-DF2": [-2.2, -5.7, -8.0], "optB88-vdW": [0.0, -1.9, -4.8], "spread": [2.2, 5.7, 5.8]}}, "reactions": [{"equation": "Hf(OiPr)₄ → C₁₂H₂₇HfO₄* + H*, by C–H scission", "note": "By r²SCAN+rVV10 at 150 °C its H could return within a second, so its rate holds only if that H is carried off.", "vibrations": "estimated", "over_its_transition_state_from_the_bound_molecule": {"log10_prefactor_per_second_at_250_C": 13.0, "arrhenius_activation_energy_eV_at_250_C": {"r²SCAN+rVV10": 0.78, "rev-vdW-DF2": 0.71, "optB88-vdW": 0.73}, "log10_rate_constant_per_second": {"r²SCAN+rVV10": [3.8, 5.6, 6.8], "rev-vdW-DF2": [4.6, 6.2, 7.3], "optB88-vdW": [4.3, 6.0, 7.1], "spread": [0.8, 0.6, 0.5]}}, "log10_reverse_rate_constant_per_second": {"r²SCAN+rVV10": [3.0, 4.8, 6.1], "rev-vdW-DF2": [3.7, 5.4, 6.5], "optB88-vdW": [4.0, 5.7, 6.8], "spread": [1.0, 0.9, 0.7]}, "log10_chance_that_a_colliding_molecule_reacts_before_it_leaves": {"r²SCAN+rVV10": [0.0, 0.0, -0.1], "rev-vdW-DF2": [-1.7, -3.5, -4.7], "optB88-vdW": [0.0, -0.3, -1.7], "spread": [1.7, 3.5, 4.6]}, "log10_rate_per_site_per_second": {"r²SCAN+rVV10": [3.6, 4.0, 3.9], "rev-vdW-DF2": [2.4, 0.5, -0.7], "optB88-vdW": [3.9, 3.8, 2.3], "spread": [1.5, 3.5, 4.6]}}]}}, "run_times": ["annealing of the layer with the learned potential PET-MAD and D3(BJ), 2 runs (142 to 163 atoms): 579 to 764 s each on 16 vCPUs (Intel Xeon).", "search for the precursor's poses on the layer with the learned potential PET-MAD and D3(BJ), 2 runs (187 to 208 atoms): 822 to 1,045 s each on 16 vCPUs (AMD EPYC, Intel Xeon).", "search for the precursor's reaction in the layer with the learned potential PET-MAD and D3(BJ), 4 runs (187 to 208 atoms): 1,700 to 5,264 s each on 16 vCPUs (AMD EPYC).", "r²SCAN+rVV10 relaxation of a molecule in the DFT code, with the learned potential PET-MAD choosing the steps (45 atoms): 133 s on 16 vCPUs (AMD EPYC).", "r²SCAN+rVV10 single point of a molecule in the DFT code, with a search for lower electronic states (45 atoms): 87 s on 16 vCPUs (AMD EPYC).", "r²SCAN+rVV10 relaxation, with the learned potential PET-MAD choosing the steps, 22 runs (142 to 208 atoms): 132 to 2,101 s each on 16 vCPUs (AMD EPYC, Intel Xeon).", "anneals by molecular dynamics, and relaxations with a learned potential, and not DFT, 8 runs (187 to 208 atoms): 149 to 189 s each on one shared H100.", "a run of the DFT code that needed more memory, 19 runs (163 to 208 atoms): 255 to 2,947 s each on 16 vCPUs (AMD EPYC, Intel Xeon).", "r²SCAN+rVV10 single point, with a search for lower electronic states, 7 runs (163 to 208 atoms): 1,274 to 3,566 s each on 32 vCPUs (AMD EPYC, Intel Xeon).", "r²SCAN+rVV10 search for a saddle in the DFT code, with the learned potential PET-MAD choosing the steps, 6 runs (187 to 208 atoms): 362 to 2,805 s each on 16 vCPUs (AMD EPYC, Intel Xeon).", "rev-vdW-DF2 single point, with a search for lower electronic states, 5 runs (142 to 187 atoms): 692 to 3,325 s each on 16 vCPUs (AMD EPYC, Intel Xeon).", "optB88-vdW single point, with a search for lower electronic states, 5 runs (142 to 187 atoms): 1,037 to 2,116 s each on 16 vCPUs (AMD EPYC, Intel Xeon).", "rev-vdW-DF2 single point of a molecule in the DFT code, with a search for lower electronic states (45 atoms): 51 s on 16 vCPUs (AMD EPYC).", "optB88-vdW single point of a molecule in the DFT code, with a search for lower electronic states (45 atoms): 54 s on 16 vCPUs (AMD EPYC).", "rev-vdW-DF2 single point, with a search for lower electronic states, 6 runs (208 atoms): 622 to 1,520 s each on 32 vCPUs (AMD EPYC, Intel Xeon).", "optB88-vdW single point, with a search for lower electronic states, 6 runs (208 atoms): 495 to 1,821 s each on 32 vCPUs (AMD EPYC, Intel Xeon).", "r²SCAN+rVV10 single point, with a search for lower electronic states, 4 runs (142 to 187 atoms): 1,655 to 2,501 s each on 16 vCPUs (AMD EPYC, Intel Xeon).", "search for the precursor's poses on the undisturbed layer with the learned potential PET-MAD and D3(BJ) (208 atoms): 394 s on 16 vCPUs (Intel Xeon)."]}